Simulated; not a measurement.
{"formula": "Mg4ZnO5", "space_group": "C2/m", "property": "self-trapping of a carrier as a small polaron", "of": {"carrier": "electron"}, "method": {"name": "r²SCAN supercell at one k-point, searched from several distortions in PBEsol, with the carrier's self-interaction avoided by taking its energy from an orbital of the distorted, neutral cell and its forces from a run with a twentieth of it, and corrected for the cell's size", "program": "VASP 6.6.1, with our DFT code for the permittivities, and pydefect 0.10.1 for the correction", "known_error": "In 34 cases in oxides and halides, of which only three were free holes, it agreed with measurement on whether a carrier traps itself."}, "notes": ["A starting distortion around a single atom was calculated for Zn and Mg, and for no other element.", "Only a few of the crystal's bonds and sites were distorted, so a trap elsewhere isn't ruled out.", "The remaining notes are on the crystal's structure and ground state.", "The gap in r²SCAN is typically 20 to 30% too narrow, by our tests."], "structure": {"cell": {"a": 9.89, "b": 2.984, "c": 7.304, "beta": 119.53}, "sites": [["Mg", "4i", 0.2017, 0, 0.7996], ["Mg", "4i", 0.4016, 0, 0.602], ["Zn", "2a", 0, 0, 0], ["O", "2c", 0, 0, 0.5], ["O", "4i", 0.2013, 0, 0.303], ["O", "4i", 0.3974, 0, 0.1022]], "relaxed_in": "r²SCAN", "starting_structure": "a calculated one from the Alexandria database"}, "values": {"trapping_energy_eV": 0.0}, "ground_state": {"method": "r²SCAN", "program": "our DFT code", "energy_above_hull_meV_per_atom": 18, "magnetic_order": "none"}, "notes_on_the_results": {"notes": ["The supercell has 100 atoms, and its images lie 9.9 Å apart. In that cell, at one mean-value k-point, away from Γ, VASP relaxed four starting distortions with PBEsol, and then with r²SCAN the lowest that stayed localised and the likeliest that didn't. In r²SCAN, at that k-point, the undistorted cell's lowest empty orbital is 52% on O, 28% on Zn and 20% on Mg, counting only what lies within spheres about the atoms, which would miss much of it if it is s-like.", "No self-trapped electron was found. Held on a single Zn (one with 6 O neighbours), it costs 0.44 eV more than a free electron at the conduction-band bottom, and is on the verge of spreading out. So the trapping energy is given as 0. A large polaron, wider than the cell, isn't ruled out."]}, "run_times": {"this_property": ["Our DFT code, r²SCAN single point (10 atoms, 108 k-points): 5 s on 4 vCPUs (Intel Xeon 6975P-C).", "Our DFT code, r²SCAN DFPT Γ-point phonons, permittivity and Born charges with their ground state (10 atoms, 108 k-points, further k-points of its own for the field's response): 68 s on 4 vCPUs (Intel Xeon Platinum 8488C).", "pydefect, finite-size charge corrections, 3 runs: 4 to 5 s each on 4 vCPUs (AMD EPYC), summing to 13 s."]}}